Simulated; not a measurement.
{"material": "amorphous SiO₂/largely crystalline HfO₂ with an oxide layer of 75% P and 25% Al", "family": "dipole layers between amorphous silica and largely crystalline hafnia", "design": {"dopant": "P", "codopant": "Al", "share": 25}, "added_cations_1e14_per_cm2": {"Al": 1.81, "P": 5.44}, "method": "Learned potentials made this structure. NEP89 quenched the two films, and PET-MAD relaxed them, and then, with every mass set to 25 u, melted the middle of the stack at 5000 K, held it at 3200 K for 4.5 ps, cooled it to 1400 K in 9 ps and then to 100 K, and relaxed it. r²SCAN at 500 eV (PAW, Γ point, dipole correction) then relaxed it for up to 12 steps, towards 0.12 eV/Å. Atoms tagged 0 stayed where the potentials put them, and those tagged 2 moved as one body. The undoped stacks' and crystalline oxides' values were calculated beforehand in the DFT code, with the same PAW files. A threshold shift is the vacuum step of a blank, which is the same stack with a layer of HfO₂, less this stack's. In trials with P alone, no chain of bonds joined the silica to the hafnia in 3 of 16 cells. The shift of such a cell is that of two separate faces with the oxide between them, and not of a bonded gate stack.", "check_against_measurements": "This method missed its check: for six elements, differences between mean shifts were 0.32 V off, where 0.25 was allowed and predicting no change gives 0.44. That supports a large change's direction, and not its size. The other quantities are unchecked. Measured with Al alone, in other stacks: +40 mV for each 10¹⁴/cm² (Suarez-Segovia et al., IEEE Electron Device Letters), and +0.12 V for 0.56 nm of its oxide (Zheng et al., IEEE Transactions on Electron Devices, 2022). No measured shift was compared for P.", "limits": "There is no silicon channel, gate metal or fixed charge, and the layer was put at the interface by hand. The potentials have no explicit long-range electrostatics. PET-MAD's energies favour large dipoles more than r²SCAN's do, so it probably exaggerates differences between layers. The slab's free faces can set its gap. The melt's height is fixed by an assumed volume for each oxide, which the added thickness mostly repeats.", "note": "This is one small glass. Its step scatters from glass to glass by 0.6 to 1.2 V, depending on the layer, so only the mean of many is a prediction. A state's shares are as the DFT code divides it among the atoms, and another division would give other shares.", "zero_of_the_shifts": "The blank only adds HfO₂ to HfO₂, which should shift nothing, yet its vacuum step lies 0.26 ± 0.05 V from that of the stack with no layer, for an unknown cause. So the zero of these shifts is unsure by about that much, and those from the blank were mostly more negative than the measured ones.", "threshold_shift_of_all_cells_V": {"mean": -0.291, "standard_error": 0.093, "cells": 126, "mean_from_the_stack_with_no_layer": -0.027}, "r2SCAN": {"vacuum_step_hafnia_less_silica_eV": 0.594, "slab_gap_eV": 3.443, "highest_filled_state_shares": {"O": 0.95, "Si": 0.0, "Hf": 0.05, "Al": 0.0, "P": 0.0}, "lowest_empty_state_shares": {"O": 0.65, "Si": 0.31, "Hf": 0.03, "Al": 0.0, "P": 0.01}, "threshold_shift_V": -2.114, "largest_force_left_eV_per_angstrom": 1.34, "dopants": {"Al": {"effective_coordination_number": 3.92, "oxygen_bond_angstrom": 1.748, "share_of_its_oxygens_on_Si": 0.12, "share_of_its_oxygens_on_Hf": 0.5}, "P": {"effective_coordination_number": 3.94, "oxygen_bond_angstrom": 1.531, "share_of_its_oxygens_on_Si": 0.09, "share_of_its_oxygens_on_Hf": 0.64}}, "Si_O_Si_bridges": 46, "oxygens_on_one_Si": 4, "O_O_bonds": 0}, "structure_from_the_learned_potentials": {"cell_angstrom": [10.5, 10.5, 30.0], "elements": "O Si O Si O O O Si O O Si Si O O Si Si O Si O Si O O O O O O Si O O Si Si O Si O O O O O O O O O Si O Si Si Si Si O O O O O O O O Si Si O O O O Si Si O O Si O O O O Si O O Hf O Hf O O O O O O O Hf Hf O Hf O O O O O O O O O O O Hf O Hf O O O Hf Hf O Hf O Hf O O O O Hf O O O O O Hf Hf Hf O Hf O Hf O O O O O Hf Hf O Hf Hf Hf O Hf O Hf O Al O P O O O O Al O O O O P O P P O O O P O O P O O O", "tags": "10011010111001110001011000111001110010000001100101111000100010110011111012112111111111122212211122222221211122212221212122211111222121122221112211111111111111111111111111", "positions_angstrom": [[5.839, 1.035, 12.475], [8.084, 5.656, 6.67], [2.458, 1.23, 7.866], [0.752, 1.503, 11.975], [4.189, 6.189, 9.994], [4.621, 7.228, 5.575], [2.514, 3.222, 9.876], [8.967, 0.831, 7.254], [4.193, 7.346, 12.292], [6.122, 8.386, 10.764], [2.865, 3.52, 11.417], [7.81, 8.662, 6.871], [7.625, 8.585, 8.504], [8.553, 6.645, 10.787], [3.264, 6.487, 11.288], [6.722, 9.346, 9.629], [8.011, 5.58, 8.298], [2.859, 3.557, 5.837], [8.404, 7.239, 6.343], [8.324, 6.346, 12.37], [5.014, 1.647, 7.312], [9.206, 7.333, 13.339], [9.504, 1.903, 11.597], [6.356, 9.006, 6.239], [0.539, 3.223, 8.034], [4.599, 8.04, 8.038], [5.756, 2.274, 11.431], [9.212, 4.193, 10.214], [6.763, 6.661, 12.661], [5.016, 5.669, 5.989], [3.93, 6.607, 8.464], [7.551, 0.076, 10.393], [1.25, 7.383, 9.299], [2.799, 5.066, 11.908], [9.648, 1.973, 6.305], [4.716, 5.544, 7.567], [1.195, 0.864, 10.523], [10.43, 6.488, 9.022], [6.643, 5.344, 5.905], [5.637, 10.237, 8.828], [2.336, 6.854, 8.222], [2.965, 3.714, 7.448], [6.07, 1.26, 8.459], [7.126, 3.132, 11.651], [5.738, 7.874, 12.271], [10.417, 3.417, 6.516], [4.815, 8.59, 6.509], [8.674, 0.269, 11.521], [9.85, 0.458, 8.548], [9.859, 9.822, 10.997], [8.147, 10.43, 12.969], [1.617, 2.832, 12.225], [1.904, 7.236, 10.795], [3.967, 4.629, 5.242], [7.546, 1.38, 7.812], [0.984, 8.976, 9.114], [6.589, 0.037, 13.558], [3.644, 0.997, 6.724], [3.87, 9.921, 6.294], [9.304, 4.615, 6.285], [4.35, 3.005, 11.783], [1.226, 3.705, 5.533], [9.067, 5.716, 9.543], [8.667, 3.54, 11.626], [8.76, 9.914, 6.466], [3.258, 1.998, 5.477], [0.262, 10.276, 9.695], [5.892, 9.08, 13.318], [5.769, 2.095, 9.816], [8.826, 4.818, 12.637], [0.762, 0.644, 13.299], [2.073, 2.758, 8.4], [10.168, 3.319, 18.482], [3.215, 9.093, 22.936], [6.78, 1.63, 20.37], [8.273, 5.388, 20.091], [1.463, 7.978, 23.222], [1.313, 7.628, 21.087], [3.139, 1.063, 18.316], [1.385, 2.167, 20.972], [0.653, 0.691, 18.443], [5.015, 2.632, 21.106], [8.492, 9.107, 16.938], [2.576, 6.522, 18.875], [3.206, 1.391, 20.529], [2.78, 5.631, 20.664], [6.248, 3.144, 18.946], [10.214, 0.066, 24.325], [8.462, 4.163, 24.751], [4.961, 4.162, 24.758], [1.714, 8.777, 18.078], [8.465, 1.357, 24.7], [1.465, 9.417, 24.748], [5.205, 8.017, 21.027], [5.896, 10.222, 17.754], [0.986, 4.989, 20.813], [10.212, 9.093, 22.935], [8.462, 9.415, 24.751], [4.963, 6.606, 24.701], [3.214, 5.313, 24.327], [10.21, 1.316, 22.74], [3.215, 0.062, 24.327], [1.46, 6.607, 24.694], [9.9, 10.296, 20.484], [1.459, 1.358, 24.697], [10.076, 1.679, 20.196], [9.954, 6.269, 20.683], [8.469, 2.506, 21.099], [6.713, 0.064, 24.327], [3.216, 3.843, 22.936], [8.461, 2.727, 23.225], [8.482, 7.689, 21.226], [6.709, 3.844, 22.937], [3.215, 1.316, 22.745], [4.964, 9.414, 24.754], [2.201, 5.592, 15.374], [6.708, 6.567, 22.745], [5.221, 0.307, 20.298], [6.711, 9.095, 22.935], [2.468, 10.102, 20.467], [10.213, 6.565, 22.74], [8.462, 7.978, 23.224], [6.712, 5.312, 24.329], [0.846, 9.151, 19.88], [5.074, 5.468, 20.439], [6.77, 3.967, 17.144], [6.917, 7.788, 18.938], [5.33, 9.073, 19.275], [1.466, 4.165, 24.75], [3.214, 6.566, 22.743], [4.966, 1.357, 24.703], [3.179, 3.796, 19.789], [8.464, 6.604, 24.695], [8.56, 7.339, 17.715], [6.785, 6.619, 20.664], [10.214, 3.841, 22.935], [4.963, 7.976, 23.226], [1.465, 2.727, 23.223], [10.214, 5.313, 24.324], [10.066, 7.434, 19.0], [7.52, 0.267, 17.004], [8.758, 2.649, 13.969], [4.962, 2.726, 23.227], [6.712, 1.318, 22.743], [4.9, 3.88, 19.83], [5.914, 3.855, 15.178], [4.59, 4.492, 15.597], [0.871, 6.435, 14.144], [9.687, 0.929, 15.633], [8.024, 1.047, 18.915], [2.456, 7.182, 16.437], [0.555, 0.004, 14.92], [6.704, 0.41, 15.084], [1.65, 2.562, 17.112], [1.122, 4.922, 17.002], [4.13, 8.188, 17.958], [10.204, 7.385, 14.555], [7.975, 2.424, 16.429], [9.104, 2.335, 15.352], [0.482, 3.577, 17.264], [0.219, 8.815, 14.646], [4.241, 5.877, 15.007], [1.797, 0.308, 16.181], [2.716, 7.664, 17.868], [4.808, 4.608, 17.15], [3.248, 3.768, 15.308], [1.844, 1.029, 17.543], [9.581, 6.898, 15.829], [10.166, 3.406, 15.884], [7.714, 5.573, 17.209]]}, "structure_after_r2SCAN": {"cell_angstrom": [10.5, 10.5, 30.0], "elements": "O Si O Si O O O Si O O Si Si O O Si Si O Si O Si O O O O O O Si O O Si Si O Si O O O O O O O O O Si O Si Si Si Si O O O O O O O O Si Si O O O O Si Si O O Si O O O O Si O O Hf O Hf O O O O O O O Hf Hf O Hf O O O O O O O O O O O Hf O Hf O O O Hf Hf O Hf O Hf O O O O Hf O O O O O Hf Hf Hf O Hf O Hf O O O O O Hf Hf O Hf Hf Hf O Hf O Hf O Al O P O O O O Al O O O O P O P P O O O P O O P O O O", "tags": "10011010111001110001011000111001110010000001100101111000100010110011111012112111111111122212211122222221211122212221212122211111222121122221112211111111111111111111111111", "positions_angstrom": [[5.773, 1.152, 12.308], [8.084, 5.656, 6.67], [2.458, 1.23, 7.866], [0.729, 1.535, 11.717], [4.144, 6.172, 10.004], [4.621, 7.228, 5.575], [2.531, 3.331, 9.835], [8.967, 0.831, 7.254], [4.044, 7.508, 12.239], [5.985, 8.436, 10.706], [2.823, 3.607, 11.394], [7.81, 8.662, 6.871], [7.625, 8.585, 8.504], [8.424, 6.776, 10.719], [3.203, 6.564, 11.258], [6.715, 9.344, 9.619], [8.011, 5.58, 8.298], [2.859, 3.557, 5.837], [8.404, 7.239, 6.343], [8.175, 6.64, 12.325], [5.014, 1.647, 7.312], [9.103, 7.704, 13.143], [9.574, 1.703, 11.306], [6.356, 9.006, 6.239], [0.539, 3.223, 8.034], [4.599, 8.04, 8.038], [5.765, 2.454, 11.366], [9.221, 4.349, 10.458], [6.627, 6.891, 12.649], [5.016, 5.669, 5.989], [3.93, 6.607, 8.464], [7.569, 0.029, 10.347], [1.231, 7.398, 9.271], [2.7, 5.17, 11.967], [9.648, 1.973, 6.305], [4.716, 5.544, 7.567], [1.274, 0.883, 10.311], [10.43, 6.488, 9.022], [6.643, 5.344, 5.905], [5.637, 10.237, 8.828], [2.336, 6.854, 8.222], [2.965, 3.714, 7.448], [6.07, 1.26, 8.459], [7.096, 3.309, 11.73], [5.585, 8.052, 12.239], [10.417, 3.417, 6.516], [4.815, 8.59, 6.509], [8.742, 0.236, 11.426], [9.85, 0.458, 8.548], [9.893, 9.711, 10.938], [8.098, 10.54, 12.874], [1.543, 2.893, 12.082], [1.845, 7.257, 10.766], [3.967, 4.629, 5.242], [7.546, 1.38, 7.812], [0.984, 8.976, 9.114], [6.525, 0.204, 13.396], [3.644, 0.997, 6.724], [3.87, 9.921, 6.294], [9.304, 4.615, 6.285], [4.359, 3.208, 11.689], [1.226, 3.705, 5.533], [9.044, 5.771, 9.586], [8.586, 3.845, 11.913], [8.76, 9.914, 6.466], [3.258, 1.998, 5.477], [0.268, 10.267, 9.664], [5.743, 9.288, 13.24], [5.842, 2.19, 9.768], [8.597, 5.167, 12.807], [0.913, 0.601, 12.957], [2.073, 2.758, 8.4], [10.319, 3.638, 17.788], [3.189, 9.169, 22.18], [6.766, 1.618, 19.505], [8.321, 5.879, 18.966], [1.436, 8.055, 22.465], [1.284, 7.835, 20.304], [3.449, 1.331, 17.678], [1.505, 2.216, 20.246], [0.935, 0.888, 17.836], [4.967, 2.7, 20.268], [8.416, 9.231, 16.406], [2.867, 7.022, 18.079], [3.325, 1.282, 19.908], [2.871, 5.912, 19.816], [6.318, 3.239, 18.205], [10.187, 0.142, 23.568], [8.436, 4.24, 23.994], [4.935, 4.239, 24.002], [1.681, 8.914, 17.008], [8.438, 1.434, 23.943], [1.439, 9.494, 23.992], [5.038, 8.01, 20.326], [6.286, 10.72, 17.854], [1.058, 5.256, 19.975], [10.186, 9.17, 22.179], [8.435, 9.492, 23.994], [4.936, 6.682, 23.944], [3.188, 5.389, 23.57], [10.184, 1.392, 21.983], [3.189, 0.139, 23.571], [1.434, 6.683, 23.937], [10.08, 10.323, 19.716], [1.433, 1.435, 23.94], [10.092, 1.735, 19.62], [10.051, 6.541, 19.893], [8.388, 2.551, 20.373], [6.687, 0.14, 23.57], [3.189, 3.92, 22.179], [8.435, 2.804, 22.468], [8.452, 7.805, 20.46], [6.683, 3.92, 22.181], [3.188, 1.393, 21.988], [4.937, 9.49, 23.997], [2.309, 5.68, 14.548], [6.681, 6.643, 21.988], [5.166, 0.319, 20.029], [6.684, 9.171, 22.178], [2.881, 9.905, 19.388], [10.186, 6.642, 21.984], [8.435, 8.055, 22.468], [6.685, 5.388, 23.572], [0.961, 9.25, 18.9], [5.207, 5.51, 19.668], [6.782, 4.137, 16.419], [6.665, 8.03, 18.274], [5.042, 9.303, 18.785], [1.439, 4.241, 23.994], [3.188, 6.643, 21.986], [4.94, 1.433, 23.946], [3.177, 4.185, 18.913], [8.438, 6.681, 23.938], [8.395, 7.384, 17.198], [6.73, 6.806, 19.886], [10.188, 3.918, 22.179], [4.937, 8.052, 22.469], [1.438, 2.804, 22.467], [10.188, 5.389, 23.567], [10.143, 7.736, 18.254], [7.748, 0.485, 16.595], [9.163, 2.956, 13.304], [4.936, 2.802, 22.471], [6.685, 1.394, 21.986], [4.883, 3.957, 19.022], [5.905, 3.72, 14.506], [4.583, 4.373, 14.892], [0.777, 6.643, 13.652], [9.806, 1.181, 15.062], [8.482, 1.406, 18.205], [2.746, 7.317, 15.514], [0.725, 0.107, 14.585], [6.6, 0.693, 14.893], [1.917, 2.856, 16.631], [1.384, 5.195, 16.318], [4.188, 8.773, 16.939], [10.197, 7.561, 14.261], [8.192, 2.831, 15.668], [9.389, 2.622, 14.778], [0.755, 3.865, 16.675], [0.236, 8.96, 14.467], [4.371, 5.765, 14.282], [2.055, 0.645, 15.59], [2.889, 7.996, 16.872], [4.763, 4.514, 16.437], [3.217, 3.741, 14.568], [2.121, 1.321, 16.968], [9.613, 6.933, 15.488], [10.529, 3.592, 15.211], [7.38, 5.886, 16.369]]}, "run_times": ["melt and quench of 2 cells with the learned potential PET-MAD, 64 runs (170 atoms): 2,314 to 6,516 s each on 4 vCPUs (AMD EPYC, Intel Xeon).", "r²SCAN relaxation, 128 runs (170 atoms): 113 to 1,440 s each on 16 vCPUs (AMD EPYC, Intel Xeon).", "HSE06 single point, 3 runs (170 atoms): 576 to 967 s each on 16 vCPUs (AMD EPYC, Intel Xeon)."]}